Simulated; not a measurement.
{"formula": "Hg3SnO2F6", "space_group": "P-3m1", "property": "electric field gradients and quadrupole couplings", "method": {"name": "r²SCAN+rVV10", "program": "dft", "known_error": "These runs use's own PAW data, which differ from the ground state's."}, "notes": ["The gradients are for atoms at rest. Vzz is the tensor's principal value of largest size. A coupling is the size of eQVzz/h, for the isotope's tabulated quadrupole moment Q (Stone, IAEA, INDC(NDS)-0833, 2021).", "Spin–orbit coupling is left out, which can move the gradients at and beside Hg and Sn. In our tests it moved some heavy elements' by next to nothing, and Bi's in Bi₂Se₃ by over half.", "We haven't compared a gradient at Hg with measurement, so the known error doesn't cover it.", "The remaining notes are on the crystal's structure and ground state.", "The gap of a halide in r²SCAN+rVV10 is typically 25 to 35% too narrow, by our tests."], "values": {"sites": {"Hg": {"Vzz_1e21_V_per_m2": -49.8, "asymmetry": 0.1, "Vzz_axis": "towards a neighbouring O", "isotope": "201Hg", "quadrupole_coupling_size_MHz": 466, "highest_NQR_line_MHz": 233}, "Sn": {"Vzz_1e21_V_per_m2": 0.64, "asymmetry": 0.0}, "O": {"Vzz_1e21_V_per_m2": -11.2, "asymmetry": 0.0, "isotope": "17O", "quadrupole_coupling_size_MHz": 6.96, "highest_NQR_line_MHz": 2.09}, "F": {"Vzz_1e21_V_per_m2": 11.3, "asymmetry": 0.24}}}, "structure": {"cell": {"a": 6.842, "c": 5.15}, "sites": [["Hg", "3e", 0.5, 0, 0], ["Sn", "1b", 0, 0, 0.5], ["O", "2d", "1/3", "2/3", 0.1108], ["F", "6i", 0.1367, 0.8633, 0.7186]], "relaxed_in": "r²SCAN+rVV10", "starting_structure": "a calculated one from the Alexandria database"}, "ground_state": {"method": "r²SCAN+rVV10", "program": "dft", "energy_above_hull_meV_per_atom": 0, "magnetic_order": "none"}, "notes_on_the_results": {"notes": ["Among the atoms of Hg, Vzz lies along 3 different directions.", "The remaining notes are on the crystal's structure and ground state.", "The crystal's relaxation began in space group C2/m with 12 atoms in the primitive cell, and ended within 0.03 Å of the higher symmetry of space group P-3m1."]}, "run_times": {"this_property": ["r²SCAN+rVV10 single point with electric field gradients (12 atoms, 192 k-points): 20 s on 4 vCPUs (Intel Xeon)."]}}